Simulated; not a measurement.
{"formula": "CaY2F8", "space_group": "Cm", "property": "orbital make-up of the electronic states", "method": {"name": "r²SCAN, with Löwdin's projections of the states", "program": "our DFT code", "known_error": "In our tests on 61 crystals, our DFT code and VASP agreed within 0.05 eV on a centre and 1 point on a share nine times in ten, but another choice of orbitals often changes a share by 10 to 60% of itself, and typically moves a centre by 0.1 eV, or by 0.3 for an early metal's d and 0.7 for a metal's p."}, "notes": ["Our DFT code projects the states on free atoms' orbitals, made orthogonal by Löwdin's method, and our own script averages over energy, so counts and shares are approximate.", "A shell's centre is the mean energy of the middle 80% of its filled states, over all its element's atoms, and its marks are the means around their 10% and 90% points. Its count includes its share of the bonds, so a formally empty shell has one too.", "What a shell has below the lowest energy that is counted, as in the 2s bands of N, O and F, is left out, so its count can be short.", "Energies are from the valence-band top, and states are counted down to −12 eV. A shell may have gaps between its marks, so its centre is a mean and needn't be a level. Weight in a distant band can pull a mark far out, and the centre too.", "The shares of the highest filled and the lowest empty state are means over any states that are degenerate with them. Those within 0.3 eV can differ, since a flatter band nearby can outweigh that state.", "The rest of the states lies in shells that aren't named, such as most elements' outer s, or in no orbital, as between the atoms. Most metals' empty p shells aren't projected on, so their neighbours' counts and shares take in part of that weight.", "The empty d shell of Ca is projected on for the shares, and not for the counts.", "The d shells of Ca and Y are wide enough to take in part of the neighbours' states, so their weight in the filled states can be too high.", "The remaining notes are on the crystal's structure and ground state.", "The gap of a halide in r²SCAN is typically 25 to 35% too narrow, by our tests."], "values": {"filled_shells": {"Y 4d": {"electrons_per_atom": 0.9, "centre_eV": -2.24, "lower_mark_eV": -2.9, "upper_mark_eV": -1.1}, "F 2p": {"electrons_per_atom": 5.6, "centre_eV": -1.39, "lower_mark_eV": -2.7, "upper_mark_eV": -0.3}}, "shares_within_0.3_eV_of_the_valence_band_top_percent": {"F 2p": 99, "the rest": 1}, "shares_within_0.3_eV_of_the_conduction_band_bottom_percent": {"Y 4d": 69, "F 2p": 4, "Ca 3d": 1, "the rest": 26}, "shares_of_the_highest_filled_state_percent": {"F 2p": 99}, "shares_of_the_lowest_empty_state_percent": {"Y 4d": 58, "F 2p": 2, "Ca 3d": 1, "the rest": 38}}, "structure": {"cell": {"a": 6.845, "b": 10.056, "c": 4.247, "beta": 104.97}, "sites": [["Ca", "2a", 0, 0, 0], ["Y", "4b", 0.0122, 0.3195, 0.3708], ["F", "2a", 0.3835, 0, 0.0709], ["F", "2a", 0.648, 0, 0.6708], ["F", "4b", 0.0028, 0.2348, 0.8625], ["F", "4b", 0.2014, 0.1335, 0.4299], ["F", "4b", 0.3135, 0.3654, 0.2704]], "relaxed_in": "r²SCAN", "starting_structure": "a calculated one from the Alexandria database"}, "ground_state": {"method": "r²SCAN", "program": "our DFT code", "energy_above_hull_meV_per_atom": 51, "magnetic_order": "none"}, "run_times": {"this_property": ["Our DFT code, r²SCAN single point with density of states, 2 runs (11 atoms, 150 k-points, 1,400-point k-mesh for the density of states): 18 to 28 s each on 16 vCPUs (AMD EPYC).", "Of these, the runs added for the analysis of the shells (methods run: r²SCAN) used 7.5 vCPU-minutes.", "Of these, the runs added for the analysis of the band edges (methods run: r²SCAN) used 4.8 vCPU-minutes.", "A calculation may also rest on runs that weren't added for it."]}}